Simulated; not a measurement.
{"formula": "Ca2TiO(PO4)2", "space_group": "Cc", "property": "piezoelectric response", "method": {"name": "r²SCAN, from the Berry phases and stresses of strained cells, the Born charges and the vibrations at Γ, at 0 K", "program": "dft", "known_error": "In our tests of r²SCAN on three crystals like wurtzite, d₃₃ was 2 to 20% from the measured one, and a soft crystal's coefficients, or those whose electrons' and atoms' parts largely cancel, can be much further off."}, "notes": ["The coefficients are the independent ones of one domain, in Voigt's notation, with x along a and y in the plane of a and b. e is for a held strain, and d for a free crystal. Both change sign in the inverted crystal.", "The remaining notes are on the crystal's structure and ground state.", "In a wide-gap oxide of Ti, V, Nb, Ta, Mo or W, the gap in r²SCAN is typically 0 to 15% below the measured edge of absorption, by our tests."], "values": {"largest_longitudinal_e_C_per_m2": 1.91, "largest_longitudinal_d_pC_per_N": 16.9, "largest_shear_d_pC_per_N": 18.1, "size_of_hydrostatic_d_pC_per_N": 12.0, "largest_longitudinal_g_mV_m_per_N": 51.2, "largest_thickness_coupling_k2_percent": 6.7, "largest_shear_thickness_coupling_k2_percent": 3.5, "largest_clamped_film_e31f_C_per_m2": 0.75, "largest_harvesting_figure_GPa": 2.7, "e_C_per_m2": {"e11": -0.38, "e12": -0.18, "e13": -0.75, "e15": -0.37, "e24": -0.06, "e26": 0.05, "e31": -0.55, "e32": -0.48, "e33": -1.67, "e35": -0.22}, "d_pC_per_N": {"d11": -0.9, "d12": 2.0, "d13": -6.0, "d15": -5.3, "d24": -1.5, "d26": 3.5, "d31": 2.1, "d32": 3.5, "d33": -16.6, "d35": 0.7}, "elastic_constants_GPa": {"C11": 205, "C12": 67.4, "C13": 72.6, "C22": 219, "C23": 83.9, "C33": 129, "C44": 54.8, "C55": 59.7, "C66": 18.9, "C15": -20.8, "C25": 8.7, "C35": 15.2, "C46": 7.3}}, "structure": {"cell": {"a": 7.155, "b": 15.482, "c": 6.659, "beta": 120.02}, "sites": [["Ca", "4a", 0, 0.0428, 0], ["Ca", "4a", 0.0045, 0.3781, 0.5068], ["Ti", "4a", 0.2376, 0.2467, 0.2414], ["P", "4a", 0.004, 0.1608, 0.5078], ["P", "4a", 0.0038, 0.4265, 0.0073], ["O", "4a", 0.005, 0.2013, 0.0105], ["O", "4a", 0.1168, 0.1038, 0.7236], ["O", "4a", 0.1174, 0.3658, 0.2241], ["O", "4a", 0.1664, 0.2223, 0.4882], ["O", "4a", 0.1753, 0.482, 0.0012], ["O", "4a", 0.3336, 0.0185, 0.5166], ["O", "4a", 0.3441, 0.2762, 0.0259], ["O", "4a", 0.3896, 0.3963, 0.7925], ["O", "4a", 0.3923, 0.1333, 0.2895]], "relaxed_in": "r²SCAN", "starting_structure": "a guess, made by putting other elements into another crystal's structure, and relaxing or resizing it with learned potentials"}, "ground_state": {"method": "r²SCAN", "program": "dft", "energy_above_hull_meV_per_atom": 10, "magnetic_order": "none"}, "notes_on_the_results": {"notes": ["The longitudinal e is largest in size along (x, y, z) = (0.36, 0.00, 0.93), at −1.91 C/m². Of that, +0.03 comes from the electrons with the atoms held, and −1.94 from the atoms' shifts.", "A plate's most nearly longitudinal thickness vibration has a coupling k² of up to 6.7%, with the plate's normal along (x, y, z) = (0.02, 0.00, 1.00). Along it, the static permittivity with the cell held is 34.5, and the stiffness against stretching is 130 GPa. A shear thickness vibration's k² is up to 3.5%, with the normal along (x, y, z) = (−0.08, 0.55, 0.83). Its motion is along (x, y, z) = (0.03, 0.72, −0.69), with an e of 0.60 C/m² in size and a stiffness at zero field of 41.0 GPa. The static permittivity along that normal is 27.2.", "In a film that its substrate holds in the plane, the transverse coefficient e₃₁,f, which is the charge on its faces for a stretch in the plane, is up to 0.75 C/m² in size, with the film's normal along (x, y, z) = (0.38, 0.77, 0.51). With that normal, e₃₁,f is −0.75 C/m² for a stretch along (x, y, z) = (−0.01, −0.55, 0.84), against −0.27 for one across that. Of the −0.75, +0.01 comes from the electrons with the atoms held, and −0.76 from the atoms' shifts. The harvesting figure e₃₁,f²/ε is up to 2.7 GPa, with the normal along (x, y, z) = (0.29, 0.84, 0.47), where e₃₁,f is 0.74 C/m² in size and the film's relative permittivity is 22.4.", "In size, the largest longitudinal d is 16.9 pC/N, along (x, y, z) = (0.12, 0.00, 0.99). The largest voltage coefficient g of a plate with electrodes on its faces, which is d over the free crystal's permittivity, both along its normal, is 51.2 mV m/N, along (x, y, z) = (−0.10, 0.00, 0.99). The largest shear coefficient of any cut is 18.1 pC/N in size, with the field along (x, y, z) = (0.47, 0.47, 0.75), and the shear in a plane that contains the field. The hydrostatic coefficient, which is the polarisation that an equal pressure on all sides gives, is 12.0 pC/N in size."]}, "run_times": {"this_property": ["r²SCAN DFPT Γ-point phonons, permittivity and Born charges with their ground state (28 atoms, 32 k-points, further k-points of its own for the field's response): 62 s on 16 vCPUs (AMD EPYC).", "r²SCAN single point with Berry-phase polarisation, 9 runs (28 atoms, 4×4×4 k-mesh): 7 to 27 s each on 16 vCPUs, summing to 2.3 min.", "Together these used 53 vCPU-minutes."]}}